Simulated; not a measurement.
{"formula": "La3MoO7", "space_group": "Pmn2_1", "property": "a calculation that gave no result", "of": {"calculation": "a core-hole calculation", "settings": {"element": "O"}}, "method": {"name": "a core-hole calculation in r²SCAN, for the crystal as relaxed in r²SCAN+U (U = 2.7 eV on Mo)", "program": "VASP 6.6.1"}, "notes": ["The remaining notes are on the crystal's structure and ground state.", "The gap in r²SCAN+U may be too narrow, but a U on Mo or W can also open a gap in a crystal that is really a metal.", "r²SCAN+U can choose the wrong magnetic order, or give one to a crystal that really has none.", "A U can give moments to a compound with one d electron that really has none, as it does the metal SrVO₃, and VO₂, whose ions really pair.", "With a U, an order of the d orbitals can distort a crystal far more than it really does."], "caution": "The crystal's structure or ground state is in some doubt; see the notes after the results.", "structure": {"cell": {"a": 11.149, "b": 7.716, "c": 7.625}, "sites": [["La", "2a", 0, 0.2414, 0], ["La", "2a", 0, 0.7419, 0.0624], ["La", "4b", 0.2216, 0.499, 0.73], ["La", "4b", 0.2244, 0.9982, 0.3407], ["Mo", "2a", 0, 0.2534, 0.5319], ["Mo", "2a", 0, 0.7527, 0.5366], ["O", "2a", 0, 0.0043, 0.4631], ["O", "2a", 0, 0.5037, 0.6081], ["O", "4b", 0.12, 0.7139, 0.344], ["O", "4b", 0.1214, 0.2148, 0.7324], ["O", "4b", 0.1259, 0.7906, 0.7065], ["O", "4b", 0.1311, 0.4956, 0.0109], ["O", "4b", 0.1316, 0.9974, 0.0641], ["O", "4b", 0.1336, 0.2922, 0.3842]], "relaxed_in": "r²SCAN+U (U = 2.7 eV on Mo)", "starting_structure": "a calculated one from the Materials Project"}, "ground_state": {"method": "r²SCAN+U", "program": "our DFT code", "energy_above_hull_meV_per_atom": 6, "magnetic_order": "ferromagnetic", "kind_of_order_is_decided_in_this_method": false}, "notes_on_the_results": {"notes": ["The electrons did not reach self-consistency.", "The remaining notes are on the crystal's structure and ground state.", "The crystal's relaxation began in space group Pnma with 44 atoms in the primitive cell, and didn't keep that symmetry.", "The crystal lies 6 meV per atom above another structure of this formula, one from the Materials Project in space group P2_12_12_1.", "The magnetic order is undecided, since the lowest states are too close to rank with confidence.", "The gap depends on the order: in r²SCAN+U and on the same k-points, another state, with opposed spins and no net moment, has a gap that is 0.10 eV wider."]}, "run_times": {"this_calculation": ["VASP, r²SCAN ground state with its core levels (44 atoms, 72 k-points, spin-polarised): 3.3 h on 16 vCPUs (AMD EPYC).", "VASP, r²SCAN ΔSCF core-level binding energy from a ground state and a core-hole run, 6 runs (88 atoms, 8 k-points, spin-polarised): 44 min to 3.9 h each on 16 vCPUs, summing to 9.8 h.", "VASP, r²SCAN ΔSCF core-level binding energy from a ground state and a core-hole run, with its SCF unconverged (88 atoms, 8 k-points, spin-polarised): 5.5 h on 16 vCPUs (AMD EPYC).", "Together these used 297 vCPU-hours."]}}